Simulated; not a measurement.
{"formula": "ScVTe2O8", "space_group": "P2_1/c", "property": "point defect", "of": {"defect": "Te vacancy", "site": ["Te", "4e", 0.2059, 0.6551, 0.0663]}, "method": {"name": "r²SCAN+rVV10 supercell at one k-point, searched from several starting structures in PBEsol, corrected for its size, and set against HSE06's band edges", "program": "VASP 6.6.1, with our DFT code for the band edges and the permittivity, and pydefect 0.10.1 for the correction"}, "notes": ["Charges from +4 to −4 were calculated, in a supercell of 96 atoms whose images lie 9.3 Å apart. There, at one mean-value k-point, away from Γ, VASP relaxed 61 defect structures with PBEsol, and then, with r²SCAN+rVV10, the best at each charge that the defect held. A relaxation stops, often at its first step in the second functional, once it is predicted to gain under 4 meV more in the first or 8 meV in the second, and that gain is counted. One that runs out of steps may have up to 50 meV left. The size correction (after Kumagai and Oba) uses a static permittivity of 14 to 26 by axis. Of two sites it is on the one that is lowest at a charge of −4, by 0.79 eV in PBEsol. Its other charges were started only there, and on another site its levels may differ.", "Each charge's spin was chosen at a k-point that splits degenerate levels, and in PBEsol unless another came close there, so a higher one may be the true one. Only the nearest neighbours are listed, so longer bonds may be left out.", "The remaining notes are on the crystal's structure and ground state.", "In our tests on thirteen oxides of pentavalent V, the gap in r²SCAN was from 13% narrower than the measured one to 30% wider, and more often wider."], "caution": "Some of these results are doubtful; see the notes after them.", "values": {"stable_charges": null, "transition_levels": null, "formation_energy_with_fermi_level_at_valence_band_top_eV": null, "formation_energy_with_fermi_level_in_mid_gap_eV": null}, "structure": {"cell": {"a": 7.786, "b": 5.072, "c": 17.851, "beta": 112.03}, "sites": [["Sc", "4e", 0.0205, 0.2278, 0.1745], ["V", "4e", 0.2891, 0.2091, 0.4273], ["Te", "4e", 0.2059, 0.6551, 0.0663], ["Te", "4e", 0.3505, 0.7389, 0.2798], ["O", "4e", 0.0309, 0.0986, 0.5708], ["O", "4e", 0.1043, 0.0877, 0.904], ["O", "4e", 0.1152, 0.5641, 0.2521], ["O", "4e", 0.2426, 0.5656, 0.8614], ["O", "4e", 0.2621, 0.0359, 0.2156], ["O", "4e", 0.3424, 0.0926, 0.5295], ["O", "4e", 0.3633, 0.5705, 0.1763], ["O", "4e", 0.46, 0.1262, 0.919]], "relaxed_in": "r²SCAN+rVV10", "starting_structure": "a calculated one from the Materials Project"}, "ground_state": {"method": "r²SCAN+rVV10", "program": "our DFT code", "energy_above_hull_meV_per_atom": 0, "magnetic_order": "none"}, "notes_on_the_results": {"notes": ["The band edges are HSE06's, by our DFT code, 4.0 eV apart. Aligned by the mean electrostatic potential, HSE06's valence-band top lies 0.52 eV below r²SCAN+rVV10's, and its conduction-band bottom 0.50 eV above r²SCAN+rVV10's, whose gap is 2.97 eV with the supercell's settings. These values leave out spin–orbit coupling, which hardly changes the ground state's gap. Unless it is said below, a deep level stays put while those edges move, so its depth changes by that edge's shift.", "The defect's levels aren't settled, since at a charge of −1 the whole cell rearranged. Started from the same rearrangement, the perfect supercell gains nothing that matters in PBEsol, so the rearrangement is the defect's own, and reaches too far for this cell.", "The study goes on without counting those runs of the defect, so none of the numbers below is settled. That leaves no calculated state at a charge of −1, though one there may be stable. It may lie far lower, so any formation energy below may be far too high, and any charge beyond those that were calculated is a guess. As the Fermi level rises through the gap, the defect's charge goes from +4 to +1, then 0, then −4. (+4/+1) isn't settled: at a charge of +3, its electron might trap itself in so polar a crystal, and no distortion that would trap it was calculated. Whatever that state's energy, the charges +4 and +2 cross 1.52 eV above the valence-band top and 2.47 eV below the conduction-band bottom. The charge of +1 may not be stable at all, since the state at a charge of +3 may lie lower. (+1/0) lies 1.67 eV above the valence-band top and 2.33 eV below the conduction-band bottom. (0/−4) isn't settled: at a charge of −1, a state that holds its hole may be missing. The charge of 0 may not be stable at all, since the state at a charge of −1 may lie lower.", "At a charge of −4, its 3 nearest O (at first 1.90 to 1.93 Å away) move about 0.35 Å outwards. At a charge of 0, with two unpaired electrons and 93% of the atoms' spin on two O, one O atom nearby moves 1.2 Å towards the site, and then has 1 O at 1.22 Å. At a charge of +1, with one unpaired electron and 93% of the atoms' spin on two O, one O atom nearby moves 1.8 Å, and then has 1 O at 1.33 Å, while 2 other O atoms move 1.1 to 1.2 Å away from the site. At a charge of +4, one O atom nearby moves 2.5 Å, and then has 2 O at 1.38 to 1.45 Å, while one other O atom moves 1.4 Å.", "Formation energy, not settled: 4.27 eV with the Fermi level in mid-gap (−0.22 eV at the valence-band top and −3.72 eV at the conduction-band bottom), under the conditions of growth that favour the defect most, with a chemical potential, counted from the element at 0 K, of −1.20 eV for Te, in equilibrium with O₂ gas at 1000 K and 1 bar and solid ScVO₄ from the Materials Project. Under the conditions that favour it least, it costs 1.20 eV more. Where the energy is below zero, the defect would form until it had moved the Fermi level.", "At a charge of −3 the defect can capture an electron from the conduction-band bottom, which frees 2.31 eV. Its luminescence isn't settled, since its levels aren't, so these numbers are only for information. The atoms then move, by 3.4 amu^½ Å in mass-weighted distance, and give 0.89 eV to phonons, so the emission peaks at 1.43 eV. Of that relaxation, 0.21 eV is the correction for the cell's size, mostly for the ions' polarisation beyond it. The motion and its forces are only those within the cell. By the forces that set off that motion, the phonons' mean energy is 70 meV, and so the Huang–Rhys factor is 13. That makes the band 0.59 eV wide at half its height in the cold, and 0.63 eV at 300 K. The two states' parabolas cross 0.57 eV up, which is the classical barrier to capture without light. Any error in HSE06's gap passes into these energies. This capture is at the level (−3/−4), 1.68 eV above the valence-band top and 2.31 eV below the conduction-band bottom. That isn't among the levels above, since the state at a charge of −3 misses being stable by 0.13 eV where it comes nearest. In that state the hole traps itself. 27% of its orbital is on one Te, with 48% in all on four O nearby. The Te's 5 bonds to O, of 1.89 to 2.16 Å, shorten by between 0.03 and 0.11 Å.", "At a charge of +4, +2 and 0 at least one starting structure didn't settle, or rearranged the whole cell, and is left out. At a charge of −2 or above, the vacancy's holes can bond the anions around it in many ways. So further starting structures brought those anions together, or moved one towards the empty site. The most promising new structures, if any, were also relaxed in r²SCAN+rVV10, and count where it finds them clearly lower. A still lower one isn't ruled out.", "These further numbers aren't settled. A state at a charge of −1 isn't counted, since the whole cell rearranged. A state at a charge of +3 isn't counted, since this method can't put a further, loosely held hole on the same footing as the trapped first one. If they are counted, then by r²SCAN+rVV10's own states, at +4, +3, +2, +1, 0, −1, −2, −3 and −4, without the trapped one, (+4/+1) lies 1.19 eV above the valence-band top, the metastable (−1/−2) lies 1.54 eV above the valence-band top, (0/−4) lies 1.81 eV above the valence-band top, the metastable (+4/+3) lies 1.91 eV below the conduction-band bottom and the uncounted state at a charge of −1 misses being stable by 0.29 eV."], "on_the_method": {"known_error": "This sort of defect wasn't checked systematically, but donors' levels deeper than 0.1 eV were 0.4 eV from measured ones on average, and anion vacancies' 0.6 eV; formation energies were 0.5 eV off for Schottky and Frenkel pairs, nearly all in halides, and a like calculation of neutral oxygen vacancies was 0.8 eV off."}}, "run_times": {"this_property": ["Our DFT code, r²SCAN single point, 2 runs (48 atoms): 14 s (18 k-points) and 27 s (70 k-points) on 16 vCPUs (AMD EPYC).", "Our DFT code, r²SCAN single point with band energies, 3 runs (48 atoms, 18 k-points): from 30 s (bands at 42 k-points) to 32 s (bands at 33 k-points) on 16 vCPUs (AMD EPYC), summing to 92 s.", "Our DFT code, HSE06 single point with band energies (48 atoms, 8 k-points, bands at 4 k-points): 4.1 min on 16 vCPUs (AMD EPYC).", "Our DFT code, r²SCAN single point with band energies (48 atoms, 32 k-points, bands at 4 k-points): 28 s on 16 vCPUs (Intel Xeon).", "Our DFT code, r²SCAN DFPT Γ-point phonons, permittivity and Born charges with their ground state (48 atoms, 18 k-points, further k-points of its own for the field's response): 5.2 min on 16 vCPUs (Intel Xeon).", "pydefect, finite-size charge corrections, 68 runs: 2 to 6 s each on 4 vCPUs, summing to 2.9 min.", "Its runs, timed or not, include those on the perfect crystal, and any on an element, but not those behind its hull of competing phases."]}}